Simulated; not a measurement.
{"fragment": "SiF4", "formula": "SiF4", "face": "hexagonal MoSi₂(10-11)", "about": "Part of a network of reactions for the thermal atomic layer deposition of MoSi2 on itself. The slab was cut from the crystal at rev-vdW-DF2's lattice (a = 4.612, c = 6.600 Å), and is 6.8 Å thick, with its lowest 45% of atoms held and Si outermost. In rev-vdW-DF2 it had the lowest surface energy, by only 0.7%, of 24 endings of 6 low-index faces that aren't polar, each in its smallest cell, at chemical potentials midway between those of the film's equilibria with its two neighbouring solids. In rev-vdW-DF2's tests of this slab with Cl, CO and an adatom, a finer k-mesh than the energies' moved an energy of adsorption by up to 0.02 eV (1.5%), a wider cell (where the site was the same) by 0.02 eV (1.3%), and more held layers by 0.03 eV (2.0%), where the percentages are of those energies' mean size. The solid MoSi2 of a cycle's reactions is the usual form, against which this one's static energy is +0.028 eV an atom in rev-vdW-DF2. The film is taken to be this form of the crystal, though it may grow in another, or be amorphous.", "method": "Plane-wave PAW DFT. rev-vdW-DF2 made the structures and vibrations, from starts that learned potentials proposed, and r²SCAN+rVV10, optB88-vdW and RPBE are single points on those structures. optB88-vdW is close kin to rev-vdW-DF2, so their agreement shows little, and RPBE has no dispersion, so it binds large fragments too weakly. A star marks what is adsorbed. Each fragment is alone in its cell on a clean face, where a film that grows is crowded and rough. Energies are electronic, with no zero-point energy unless they say so. The slab is Mo18Si42, with its lowest 27 atoms held, in a cell of 1.07 nm² by 25 Å, with a dipole correction. Its k-mesh is 2×2 shifted for structures and 3×3 for energies, which are extrapolated from a Gaussian smearing of 0.2 eV. Each energy had a search for lower electronic states. rev-vdW-DF2's also tested for a magnet, and the other methods have spin only where it found one. Free molecules and solids were relaxed in rev-vdW-DF2 too, in cells and meshes of their own, and each method has one cutoff for them and the slab. Atoms count as bonded within 1.22 times the sum of their covalent radii plus 0.1 Å, and hollows of different stacking aren't told apart. Wavenumbers are with the slab held still, so by the reduced mass the stretch of a bond to one of its atoms is too low, by up to about half where that atom is much the lighter.", "search": "The learned potential PET-MAD relaxed 112 starts, which were made by bringing the free molecule down onto the face, so a form that lies behind a barrier isn't among them. It then tried 96 changes to the lowest. Another learned potential relaxed 144 more starts. DFT relaxed 5 of the proposed structures.", "known_errors": ["Against 9 binding energies of H, O and small molecules on Ru, Rh and Ir, derived from measurements, the mean absolute error was 0.33 eV (29% of the mean size) in rev-vdW-DF2, 0.49 (43%) in r²SCAN+rVV10, 0.33 (29%) in optB88-vdW and 0.29 (25%) in RPBE. In rev-vdW-DF2, all of them were too strong. RPBE's error is mostly that of NH₃ and two alkanes, which it binds too weakly or not at all. In rev-vdW-DF2, 7 differences between them of over 0.2 eV (0.61 on average) were 25% off, and 100% had the right sign. So rev-vdW-DF2 missed our pass mark (0.2 eV and 25%, with differences under 50% off and 85% right in sign). Trends between faces are barely tested. No measured case had a halogen, a precursor or a large ligand, or was on Mo or a compound.", "A random 75 early fragments were searched again, about three times as hard and from another seed. In rev-vdW-DF2 that found a state over 0.1 eV lower (3% of a mean formation energy) in 6 of them, by at most 0.8 eV. The larger ones among them had had about 50 to 65 starts on PET-MAD, where later ones have 112."], "adsorption_energy_eV": {"reaction": "SiF4(g) → SiF4*", "rev-vdW-DF2": -0.22, "r²SCAN+rVV10": -0.26, "optB88-vdW": -0.3, "RPBE": 0.08, "range": "0.38 eV, 177% of their mean size (0.08 eV without RPBE)", "signs": "differ, but only by RPBE's"}, "formation_energy_eV": {"reaction": "4 HF(g) + SiH4(g) → SiF4* + 4 H2(g)", "rev-vdW-DF2": -5.37, "r²SCAN+rVV10": -5.8, "optB88-vdW": -5.65, "RPBE": -4.55, "range": "1.25 eV, 23% of their mean size (0.43 eV without RPBE)", "signs": "agree"}, "desorption": {"about": "Whole, by detailed balance with an ideal gas, assuming that every collision sticks with no barrier, on 15 sites a nm². It may react sooner. The adsorbate's atoms vibrate harmonically on a rigid slab, with imaginary modes and those under 50 cm⁻¹ raised to that, which understates the entropy of what is loosely bound.", "°C": [200, 300, 400], "rev-vdW-DF2_zero_point_change_on_adsorbing_eV": 0.02, "free_energy_of_adsorption_at_10_Pa_eV": {"rev-vdW-DF2": [0.85, 1.06, 1.27], "r²SCAN+rVV10": [0.81, 1.02, 1.23], "optB88-vdW": [0.78, 0.99, 1.19]}, "log10_rate_constant_per_s": {"rev-vdW-DF2": [13.0, 13.2, 13.3], "r²SCAN+rVV10": [12.6, 12.8, 13.0], "optB88-vdW": [12.2, 12.5, 12.7], "range": [0.8, 0.7, 0.6]}, "unbound_at_this_structure_or_too_weakly_bound_for_a_rate_in": ["RPBE"]}, "in_rev-vdW-DF2": {"bonded": "no bond to the slab", "bonds_to_the_slab_Å": "none, and the nearest contact is 3.34 Å", "own_bonds_Å": {"F1–Si2": 1.57, "Si2–F3": 1.57, "Si2–F4": 1.58, "Si2–F5": 1.57}, "bader_charge_e": -0.05, "bader_charges_e": {"F1": -0.83, "Si2": 3.31, "F3": -0.84, "F4": -0.85, "F5": -0.85}, "work_function_eV": {"clean": 5.07, "with_it": 5.05}, "largest_move_of_a_slab_atom_Å": 0.01, "wavenumbers_cm-1": "10 15 20 31 37 40 249 250 360 364 366 753 969 980 984", "structure_Å": "F1 0.00 0.00 4.84; Si2 -0.15 0.29 3.30; F3 -1.22 1.42 3.09; F4 1.24 0.75 2.72; F5 -0.61 -1.03 2.57"}, "run_times": ["a search for a fragment's poses with the learned potential PET-MAD (65 atoms): 545 s on 16 vCPUs (AMD EPYC).", "relaxations with a learned potential, and not DFT (65 atoms): 15 s on one shared H100.", "rev-vdW-DF2 relaxation of a slab, 6 runs (60 to 65 atoms): 35 to 454 s each on 16 vCPUs (AMD EPYC, Intel Xeon).", "rev-vdW-DF2 single point on a slab, with a search for lower electronic states, 3 runs (60 to 65 atoms): 21 to 159 s each on 16 vCPUs (AMD EPYC, Intel Xeon).", "r²SCAN+rVV10 single point on a slab, with a search for lower electronic states, 2 runs (60 to 65 atoms): 94 to 167 s each on 16 vCPUs (AMD EPYC, Intel Xeon).", "optB88-vdW single point on a slab, with a search for lower electronic states, 2 runs (60 to 65 atoms): 38 s each on 16 vCPUs (Intel Xeon).", "RPBE single point on a slab, with a search for lower electronic states, 2 runs (60 to 65 atoms): 33 to 52 s each on 16 vCPUs (Intel Xeon).", "rev-vdW-DF2 force constants of an adsorbate by finite differences in the DFT code (65 atoms): 271 s on 16 vCPUs (AMD EPYC)."]}